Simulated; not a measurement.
{"formula": "Na3CeBi2Te6", "space_group": "C2/m", "property": "a calculation that gave no result", "of": {"calculation": "an absorption spectrum", "settings": {"gap": "HSE06", "wavelength": 589, "thickness": 500}}, "method": {"name": "an absorption spectrum, for the crystal as relaxed in r²SCAN+rVV10", "program": "dft"}, "notes": ["The remaining notes are on the crystal's structure and ground state.", "r²SCAN leaves the 4f electron of trivalent Ce at the Fermi level, which can make an insulator a metal. A partly filled 4f shell has several states in r²SCAN, and a calculation can end in one that is up to 0.1 eV per atom above the lowest.", "The ground state leaves out spin–orbit coupling, which may narrow its gap.", "r²SCAN+rVV10 can choose the wrong magnetic order, or give one to a crystal that really has none."], "caution": "The crystal's structure or ground state is in some doubt; see the notes after the results.", "structure": {"cell": {"a": 7.792, "b": 13.505, "c": 7.9, "beta": 109.18}, "sites": [["Na", "2a", 0, 0, 0], ["Na", "4g", 0, 0.3316, 0], ["Ce", "2d", 0, 0.5, 0.5], ["Bi", "4h", 0, 0.1669, 0.5], ["Te", "4i", 0.2421, 0, 0.7428], ["Te", "8j", 0.2498, 0.3302, 0.7413]], "relaxed_in": "r²SCAN+rVV10", "starting_structure": "a calculated one from the Alexandria database"}, "notes_on_the_results": {"notes": ["The electrons settled in another state when the spectrum was calculated.", "The remaining notes are on the crystal's structure and ground state.", "The magnetic order is undecided, since the lowest states are too close to rank with confidence.", "Beside the open 4f shell of trivalent Ce, the gap in r²SCAN+rVV10 usually opens at the 4f levels, and one of this size was typically a third of HSE06's in our tests."]}, "run_times": {"this_calculation": ["r²SCAN+rVV10 single point with independent-particle optics (12 atoms, 108 k-points, 1 k-point for the optics, 32 empty bands, spin-polarised): 4.3 min on 16 vCPUs (Intel Xeon)."], "relaxation_and_ground_state": ["The learned potential PET-MAD, first guess at the structure, which DFT may not use (12 atoms): 17 s on 4 vCPUs (AMD EPYC).", "r²SCAN+rVV10 single point (12 atoms, 3×3×3 k-mesh, spin-polarised): 3.8 min on 4 vCPUs (Intel Xeon).", "r²SCAN+rVV10 single point, 8 runs (spin-polarised): from 1.7 min (12 atoms, 60 k-points, light settings) to 8.1 min (24 atoms, 54 k-points) on 16 vCPUs (Intel Xeon), summing to 30 min.", "r²SCAN+rVV10 relaxation (12 atoms, 60 k-points, spin-polarised, 6 steps): 1.7 min on 16 vCPUs (AMD EPYC).", "r²SCAN+rVV10 single point (12 atoms, 60 k-points, light settings): 26 s on 4 vCPUs (Intel Xeon).", "r²SCAN+rVV10 single point, 3 runs (spin-polarised, light settings): from 40 s (24 atoms, 32 k-points) to 2.2 min (48 atoms, 16 k-points) on 16 vCPUs (Intel Xeon), summing to 3.6 min.", "r²SCAN+rVV10 single point with band energies, 3 runs (12 atoms, spin-polarised): from 67 s (108 k-points, bands at 10 k-points) to 4.1 min (36 k-points, bands at 16 k-points) on 16 vCPUs, summing to 7.6 min.", "HSE06 single point with band energies (12 atoms, 3×3×3 k-mesh, bands at 6 k-points, spin-polarised): 16 min on 16 vCPUs (Intel Xeon).", "r²SCAN+rVV10+SOC single point with band energies, 2 runs (12 atoms, 36 k-points): 5.7 min (bands at 16 k-points) and 23 min (with a search for the band edges over many further k-points) on 16 vCPUs (Intel Xeon).", "Together these used 24 vCPU-hours."]}}